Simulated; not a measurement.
{"formula": "Ba5Ag2", "space_group": "C2/c", "property": "Bader charges", "method": {"name": "r²SCAN, with Bader's analysis of the density", "program": "our DFT code", "known_error": "In our tests on over 100 crystals, our DFT code's and VASP's mean charges of an element differed by 0.01 e in the median, and by about 0.3 e at most, in perchlorates, where our DFT code's match a calculation with all the electrons."}, "notes": ["Sites are numbered by element in the order of the structure's list, and are given only where an element's atoms differ by 0.05 e or more.", "A Bader charge is not an oxidation state: in a salt it's usually smaller, and in an alloy it also counts how the atoms share the space.", "Our own script averages the atoms' charges, and gives any maximum of the density on a bond between two like atoms of a non-metal or metalloid to those atoms.", "The remaining notes are on the crystal's structure and ground state.", "r²SCAN can give a metal moments that are too large, or that the real one lacks, and can choose the wrong order."], "caution": "Some of these results are doubtful; see the notes after them.", "structure": {"cell": {"a": 19.852, "b": 7.871, "c": 8.698, "beta": 97.5}, "sites": [["Ba", "4e", 0, 0.0736, 0.25], ["Ba", "8f", 0.0942, 0.3999, 0.9214], ["Ba", "8f", 0.2151, 0.075, 0.3171], ["Ag", "8f", 0.1094, 0.1981, 0.5802]], "relaxed_in": "r²SCAN", "starting_structure": "a calculated one from the Alexandria database"}, "values": {"mean_charges_e": null}, "ground_state": {"method": "r²SCAN", "program": "our DFT code", "energy_above_hull_meV_per_atom": 4, "magnetic_order": "ferromagnetic", "kind_of_order_is_decided_in_this_method": false}, "notes_on_the_results": {"notes": ["A run for this analysis departs from the ground state's: a moment differs by 0.18 μB. So one of the two isn't converged, or they are in different states. For that reason its figures, which follow, don't count as the crystal's values.", "Bader charges, in e, as each element's mean: Ba +0.69 and Ag −1.73.", "Where an element's atoms differ, their charges by site are: Ba1 +0.85, Ba2 +0.72 and Ba3 +0.59.", "The atoms' regions have mean volumes, in Å³, of: Ba 46.1 and Ag 53.3.", "The remaining notes are on the crystal's structure and ground state.", "The magnetic order is undecided, since the lowest states are too close to rank with confidence."]}, "run_times": {"this_property": ["Our DFT code, r²SCAN single point with Bader charges (14 atoms, 162 k-points, spin-polarised): 26 min on 16 vCPUs (AMD EPYC)."]}}